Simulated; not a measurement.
{"formula": "Ti8Bi9", "space_group": "P4/nmm", "property": "magnetic moments under pressure", "method": {"name": "r²SCAN, from cells of slightly less and more volume with the shape and atoms relaxed, at 0 K", "program": "dft", "known_error": "In our tests of r²SCAN on three strongly magnetic metals, the net moment's fall with pressure was within 12% of the measured one in two of them, but three times too small in YFe₂, and in 29 crystals whose d ln m/d ln V was 1 or more, another meta-GGA found no magnetic order in half, and typically differed by a factor of two in the rest."}, "notes": ["The values leave out spin–orbit coupling.", "The remaining notes are on the crystal's structure and ground state.", "r²SCAN can give a metal moments that are too large, or that the real one lacks, and can choose the wrong order."], "caution": "Some of these results are doubtful; see the notes after them.", "structure": {"origin_choice": 2, "cell": {"a": 10.294, "c": 7.429}, "sites": [["Ti", "2c", 0.25, 0.25, 0.0799], ["Ti", "2c", 0.25, 0.25, 0.5798], ["Ti", "4d", 0, 0, 0], ["Ti", "8i", 0.25, 0.6102, 0.1541], ["Bi", "2b", 0.75, 0.25, 0.5], ["Bi", "8i", 0.25, 0.0118, 0.8127], ["Bi", "8j", 0.0853, 0.0853, 0.3472]], "relaxed_in": "r²SCAN", "starting_structure": "a calculated one from the Materials Project"}, "values": {"log_moment_slope_with_log_volume": 5.24, "hydrostatic_bulk_modulus_GPa": 71.8}, "ground_state": {"method": "r²SCAN", "program": "dft", "energy_above_hull_meV_per_atom": 0, "magnetic_order": "antiferromagnetic", "kind_of_order_is_decided_in_this_method": false}, "notes_on_the_results": {"notes": ["With 2% less and more volume (steps of 0.02 in ln V), and the shape and atoms relaxed, in the same magnetic order, the pressure changes by +1.51 and −1.36 GPa, which is a bulk modulus of 71.8 GPa. Each 1% of volume changes a by 0.33% and c by 0.34%.", "The integral of the spin density's size, which is 0.33 μB per atom, changes by −10.55% when squeezed and by +10.42% when stretched, so d ln m/d ln V is 5.24.", "Its elastic constants didn't settle whether the structure is mechanically stable, and these results are for it with its symmetry kept.", "The remaining notes are on the crystal's structure and ground state.", "The magnetic order is undecided, since the lowest states are too close to rank with confidence."]}, "run_times": {"this_property": ["r²SCAN relaxation in a fixed cell, 5 runs (68 atoms, 64 k-points, spin-polarised): from 4.8 min (2 steps) to 11 min (3 steps) on 16 vCPUs (AMD EPYC), summing to 47 min."]}}